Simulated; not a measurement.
{"formula": "SrIn2As2", "space_group": "P6_3/mmc", "property": "the thermal expansion, the Grüneisen parameter, and the volume and bulk modulus when warm", "method": {"name": "quasi-harmonic phonons, starting from the crystal as relaxed in r²SCAN+rVV10", "program": "The DFT code; the learned potential PET-OMAD; the learned potential PET-MAD; the learned potential PET-OMat", "settings": {"functional": "r2SCAN", "axes": false}, "run_in": "r²SCAN+rVV10", "by_quantity": ["bulk modulus: r²SCAN+rVV10, Reuss's bound at 300 K", "Grüneisen parameter: r²SCAN+rVV10, quasi-harmonic to first order, at 300 K", "heat capacity: r²SCAN+rVV10, quasi-harmonic to first order, at constant pressure, with the electrons' part, if any, at 300 K", "linear thermal expansion: r²SCAN+rVV10, quasi-harmonic to first order, at 300 K; a mean over directions", "mean linear thermal expansion: r²SCAN+rVV10, quasi-harmonic to first order; a mean over directions"], "in_general": "Phonons at a few wavevectors are calculated with the crystal pulled and pushed, after relaxing it in the chosen functional. Grüneisen's relation gives the expansion, at the volume of 0 K. Further anharmonicity and magnetic disorder are left out. For 50 simple crystals at 300 K, PBEsol and r²SCAN were typically 5–10% off measurement, and one time in ten a quarter off (Adachi, 2009; Corruccini and Gniewek, 1961; others). The DFT code gives the forces and stresses. Our own scripts take the compliance and the phonons by finite differences, and sum over the modes. Learned potentials, on structures that they relaxed, usually guide the choice of wavevectors and swelling.", "caveats": ["Learned potentials only chose its wavevectors and screened its stability.", "This first-order formula was chosen here over the full quasi-harmonic one because it matched measured expansions better, and this crystal may have been among those compared."]}, "values": {"mean_linear_thermal_expansion_at_300_K_by_r²SCAN+rVV10_in_10⁻⁶/K": 10.2, "mean_linear_thermal_expansion_from_300_to_1000_K_by_r²SCAN+rVV10_in_10⁻⁶/K": 10.6, "mean_Grüneisen_parameter_at_300_K_by_r²SCAN+rVV10": 1.12, "thermal_pressure_coefficient_at_300_K_by_r²SCAN+rVV10_in_MPa/K": 1.59, "Reuss_bulk_modulus_at_300_K_by_r²SCAN+rVV10_in_GPa": "50.5 (and 52.5 at 0 K without vibrations)", "heat_capacity_at_constant_pressure_at_300_K_by_r²SCAN+rVV10_in_J/(K·mol_of_atoms)": 24.3, "volume_at_300_K_with_vibrations_by_r²SCAN+rVV10_in_Å³_per_atom": "28.37 (and 28.09 without them)", "mean_linear_thermal_expansion_at_300_K_in_the_full_quasi-harmonic_approximation_by_r²SCAN+rVV10_in_10⁻⁶/K": 10.7, "share_of_the_positive_part_of_the_expansion_at_300_K_that_modes_with_a_negative_Grüneisen_parameter_cancel_by_r²SCAN+rVV10_in_%": 1}, "structure": {"cell": {"a": 4.229, "c": 18.13}, "sites": [["Sr", "2a", 0, 0, 0], ["In", "4f", "1/3", "2/3", 0.1733], ["As", "4f", "1/3", "2/3", 0.6087]], "relaxed_in": "r²SCAN+rVV10", "starting_structure": "a calculated one from the Materials Project"}, "notes_on_the_results": {"notes": ["Thermal expansion, quasi-harmonic to first order, in the DFT code with r²SCAN+rVV10. The phonons are frozen waves at 2 special wavevectors, in supercells of up to 20 atoms, with the crystal pulled and pushed by up to 0.8%. The wavevectors were chosen by the learned potentials PET-OMAD and PET-MAD, which give 14.4 and 11.7 × 10⁻⁶/K for the mean coefficient, on structures that the potentials relaxed and DFT didn't. In our tests such a set typically missed a denser one's mean coefficient by 1%, and one time in ten by 4%.", "At 300 K the mean linear coefficient is 10.2 × 10⁻⁶/K. The mean coefficient is 7.2 at 100 K, 9.7 at 200 K, 10.5 at 400 K, 10.6 at 500 K, 10.7 at 700 K, 10.7 at 1000 K and 10.7 at 1300 K, and averages 10.6 from 300 to 1000 K. The modes and the stiffness are kept as at 0 K, so a real crystal's coefficient usually rises further when hot.", "At 300 K the coefficient is the mean Grüneisen parameter, 1.12, times the heat capacity, 1.42 J/(K cm³), over three times the bulk modulus, 51.8 GPa by Reuss's bound, all at the volume that zero-point motion gives at 0 K. The first two multiply to the thermal pressure coefficient, by which the pressure rises at fixed volume: 1.59 MPa/K. The full quasi-harmonic approximation, which lets the crystal soften as it swells and here, as a simplification, takes each frequency as a straight line in the strain, gives 10.7 × 10⁻⁶/K, which is no surer.", "The lowest third of the modes, at 62 cm⁻¹ on average and with 58% of their kinetic energy on In, have a Grüneisen parameter of 0.40, and add 1.3 × 10⁻⁶/K to the mean coefficient. For the middle third (133 cm⁻¹, 38% on Sr) those are 1.40 and 4.3, and for the highest (189 cm⁻¹, 68% on As) 1.60 and 4.7. In our test, a finer set of wavevectors typically moved such a parameter by under 0.1, but by up to 0.4, and a frequency by up to 6%. Modes with a negative Grüneisen parameter cancel under 1% of what the rest adds.", "Zero-point motion changes the static crystal's volume by +0.35%, and warming to 300 K by a further +0.66%, which makes 28.37 Å³ per atom. That takes the bulk modulus from the static crystal's 52.5 GPa to 50.5. The heat capacity at 300 K is 24.0 J/(K·mol of atoms) at constant volume, and 24.3 at constant pressure.", "The calculated modes' frequencies follow, in cm⁻¹ at the volume of 0 K, with each one's Grüneisen parameter under an even pressure in brackets. At A, which stands for 25.0% of the zone: 4 × 21 (−0.06), 2 × 38 (1.29), 4 × 53 (0.93), 4 × 98 (1.85), 2 × 111 (1.36), 2 × 164 (1.24), 4 × 178 (1.65), 4 × 181 (1.65), 2 × 189 (1.25), 2 × 211 (1.18). At L, which stands for 75.0% of the zone: 2 × 56 (−0.16), 2 × 58 (0.19), 2 × 68 (0.21), 2 × 73 (0.04), 2 × 94 (1.40), 2 × 103 (1.80), 2 × 104 (0.62), 2 × 148 (1.27), 2 × 155 (1.42), 2 × 163 (1.63), 2 × 173 (1.58), 2 × 179 (1.75), 2 × 184 (1.81), 2 × 194 (1.60), 2 × 215 (1.42).", "In DFT the crystal is stable at the wavevectors that were calculated, near the volume that zero-point motion gives it, and hasn't been tested elsewhere. The electrons are smeared by 0.25 eV, which can hide an instability that comes from states near the Fermi level. The crystal is stable throughout the zone in the learned potentials PET-OMAD, PET-MAD and PET-OMat, on structures that the potentials relaxed and DFT didn't. Left out are defects, melting and other changes of phase, and any anharmonicity beyond the modes' shift with strain."], "on_the_method": {"caveats": ["The wavevectors were chosen by the learned potentials PET-OMAD and PET-MAD, which give 14.4 and 11.7 × 10⁻⁶/K for the mean coefficient, on structures that the potentials relaxed and DFT didn't. In our tests such a set typically missed a denser one's mean coefficient by 1%, and one time in ten by 4%.", "For the middle third (133 cm⁻¹, 38% on Sr) those are 1.40 and 4.3, and for the highest (189 cm⁻¹, 68% on As) 1.60 and 4.7. In our test, a finer set of wavevectors typically moved such a parameter by under 0.1, but by up to 0.4, and a frequency by up to 6%."]}}, "run_times": {"this_calculation": ["The learned potential PET-OMAD, relaxation, and quasi-harmonic phonons in supercells (10-atom unit cell): 65 s on 4 vCPUs (AMD EPYC).", "The learned potential PET-MAD, relaxation, and quasi-harmonic phonons in supercells (10-atom unit cell): 88 s on 4 vCPUs (AMD EPYC).", "The learned potential PET-OMat, relaxation, and quasi-harmonic phonons in supercells (10-atom unit cell): 69 s on 4 vCPUs (AMD EPYC).", "r²SCAN+rVV10 single point, 12 runs (10 atoms, 300 k-points): 12 to 24 s each on 4 vCPUs (AMD EPYC), summing to 4.1 min.", "r²SCAN+rVV10 single point, 16 runs (20 atoms): from 20 s (64 k-points) to 65 s (60 k-points) on 16 vCPUs, summing to 9.0 min.", "Together these used 2.9 vCPU-hours."]}}